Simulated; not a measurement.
{"film": "amorphous In–Ga–Zn oxide (In:Ga:Zn = 5:1:6)", "defect": "one added H", "method": "Plane-wave PAW DFT in VASP 6.6.1, with the potentials In_d, Ga_d_GW, Zn, O and H, at 450 eV, in a periodic amorphous cell of about 72 metal atoms, made self-consistent at the one k-point (¼, ¼, ¼). Each run begins with a rough one in PBEsol, which in a charged cell gives a BRMIX warning, as it starts from neutral atoms. Every run is a single point at a structure that r²SCAN relaxed in our DFT code, in a cell that a learned potential had quenched. A defect's structure is a minimum from a search about one site. It needn't be the lowest there, nor its charge the stable one. The cell has one defect for about 100 O, and a uniform background cancels any charge. Its O are matched to the perfect film's by the least movement, which also names any vacant site, and a distance from the defect is from the nearest of that site and its H. The O K edge is the absorption of X-rays by one O's 1s electron, in the dipole approximation, as the mean of three polarisations. The cell is made self-consistent, without spin, with a whole 1s electron or half of one taken from that O and from the cell, in the meta-GGA r²SCAN or LAK. With that density held, the empty levels are found at four special k-points. A line's energy is its level, plus the cost in total energy of the whole hole in the same functional, plus one constant for each method, which puts crystalline ZnO's highest peak at 537.6 eV, the median of seven published spectra, which span 1.1 eV. Lines are Gaussians, 1 eV wide at half height, and there are no vibrations or excitations of a second electron. Everything is for 528 to 548 eV. The edge is where the cross-section first reaches 0.25 Mb, the mean energy is weighted by it, and a peak is a maximum that stands out by 3% of the highest. An initial-state shift is the depth of r²SCAN's 1s level with no hole, less the mean in the perfect cell. For that, the levels of the half of the atoms that lie furthest from the defect are aligned with the perfect cell's. The O is the hydroxyl's, or at a vacancy the one within 4 Å whose level the vacancy changes most, up or down. It's compared with the O at the same site of the perfect film. A film's spectrum would be the mean over all its O. The initial-state shifts aren't corrected for the charged defect's periodic images or background. In, Ga and Zn count as bonded to O within 2.65, 2.35 and 2.5 Å, and to H within 2.45, 2.2 and 2.25, and H to O within 1.3.", "film's_making": "The film is modelled by 7 cubic, periodic and stoichiometric cells of 162 atoms, with no surface and no hydrogen of their own. A learned potential cooled each from a melt, at 10 K/ps from 1,900 to 700 K, at no pressure. 1 more of this film's cells was dropped for beginning to crystallise. r²SCAN relaxed the cells to zero pressure, though a cube keeps a shear stress of about 1 GPa, and aged them: it put a vacancy (neutral, and +2) or a proton at each O, or a hydride beside each metal atom, relaxed, undid that and relaxed again, and kept any form that was over 0.04 eV lower with no O–O or metal–metal bond. A wider search can still find lower ones. A sputtered or ALD film isn't made so, and its structure may differ.", "known_errors": "At three sites in r²SCAN with a whole hole, a 3×3×3 mesh in place of the four k-points changed the cross-section by 1% on average, and moved the edge and peaks by at most 0.1 eV, though a faint peak can come or go. No larger cell was tried, and no second code has repeated a spectrum.", "lab_check": "Six measured peaks of crystalline β-Ga₂O₃, In₂O₃ and Mg(OH)₂ were compared with our nearest ones. On the scale that we had fixed beforehand, from the highest peaks of ZnO and MgO, r²SCAN's with a whole hole were 1.0 eV off on average, or 30% of the peaks' spacing, which misses our bar of 15%. That matched different peaks of MgO, so after seeing the spectra we set the scale here on ZnO alone. On it the miss is 0.5 eV (15%) with a whole hole in either functional, which is no fresh test. Half a hole does as well on the oxides, but gives no separate first peak in the hydroxide. The heights weren't checked, and we found no measured spectrum of a film like these or of a defect.", "series": "O K edges: added H atoms in amorphous In–Ga–Zn oxide (In:Ga:Zn = 5:1:6)", "cell": {"name": "cell 7, site 121", "atoms_with_no_defect": "In30 Ga6 Zn36 O90", "side_Å": 12.73, "film's_density_g/cm³": 6.14}, "charge": "+1", "hydrogen_is": "a hydroxyl", "atoms_within_4_Å_of_the_defect_or_described_below,_by_their_numbers_in_this_cell,_xyz_in_Å": "H 162: 0.00 0.00 0.00; O 119: 0.28 0.51 -0.79; O 121: -0.34 -1.35 1.13; Ga 32: 0.74 -2.32 -0.04; In 13: -1.05 1.92 -1.48; Zn 57: 0.47 2.53 1.30; O 141: 2.20 1.66 0.93; O 120: -0.40 1.31 2.58; O 82: 0.82 -2.23 -1.87; In 4: 1.01 -0.47 -2.88; O 136: 2.58 -1.68 0.44; In 9: 0.14 -0.62 3.10; In 1: -2.36 -2.21 0.82; Zn 43: 3.05 -0.07 1.38; In 10: 2.53 2.11 -1.11; O 103: -0.52 0.86 -3.40; O 115: -0.68 3.50 0.08; O 75: -3.16 -0.42 1.59; O 113: -1.05 -3.44 -0.37; O 110: 2.77 0.52 -2.51; O 95: -3.12 -1.07 -1.91; Zn 56: -3.58 1.16 0.60; O 143: -3.13 1.84 -1.20; O 111: 0.98 3.06 -2.10", "O": "atom 119", "is": "a hydroxyl's O", "neighbours_(and_how_many_O_each_metal_has)": "In at 2.06 Å (6 O), In at 2.42 Å (5 O); H at 0.983 Å", "from_the_defect_Å": 0.98, "in_the_perfect_film": "Ga at 1.87 Å (4 O), In at 2.13 Å (6 O), In at 2.35 Å (6 O), In at 2.43 Å (5 O)", "moved_from_there_Å": 0.36, "initial-state_shift_in_r²SCAN_eV": 0.22, "of_which_the_change_from_the_perfect_film_eV": 0.15, "absorption_in_the_perfect_film": {"cross-section_in_Mb_at_every_0.5_eV_from_528_eV": {"r²SCAN, whole hole": "0.00 0.00 0.00 0.00 0.00 0.02 0.07 0.20 0.47 0.74 0.83 0.86 0.74 0.58 0.61 0.67 0.65 0.64 0.73 0.88 0.92 0.83 0.78 0.76 0.73 0.66 0.57 0.47 0.36 0.29 0.26 0.26 0.25 0.22 0.22 0.24 0.27 0.34 0.39 0.43 0.44", "r²SCAN, half a hole": "0.00 0.00 0.00 0.00 0.02 0.05 0.13 0.27 0.49 0.74 0.93 0.89 0.66 0.59 0.66 0.69 0.66 0.68 0.86 1.02 1.00 0.99 1.02 1.05 1.01 0.89 0.76 0.60 0.47 0.39 0.36 0.32 0.27 0.25 0.26 0.28 0.34 0.39 0.44 0.48 0.47", "LAK, whole hole": "0.00 0.00 0.00 0.00 0.01 0.03 0.09 0.24 0.50 0.72 0.79 0.83 0.71 0.56 0.60 0.67 0.64 0.62 0.70 0.83 0.86 0.78 0.75 0.75 0.71 0.64 0.54 0.46 0.36 0.29 0.27 0.26 0.25 0.22 0.22 0.24 0.27 0.33 0.39 0.42 0.43"}, "peaks_in_eV_(and_Mb)": {"r²SCAN, whole hole": "533.4 (0.87), 535.5 (0.68), 537.8 (0.93)", "r²SCAN, half a hole": "533.2 (0.95), 535.3 (0.69), 537.6 (1.03), 539.5 (1.05)", "LAK, whole hole": "533.4 (0.83), 535.5 (0.67), 537.8 (0.87)"}, "edge_eV": {"r²SCAN, whole hole": 531.61, "r²SCAN, half a hole": 531.45, "LAK, whole hole": 531.53}, "mean_energy_eV": {"r²SCAN, whole hole": 538.37, "r²SCAN, half a hole": 538.57, "LAK, whole hole": 538.37}}, "absorption_with_the_defect": {"cross-section_in_Mb_at_every_0.5_eV_from_528_eV": {"r²SCAN, whole hole": "0.00 0.00 0.00 0.00 0.00 0.00 0.01 0.04 0.11 0.25 0.48 0.63 0.61 0.51 0.45 0.55 0.78 0.87 0.85 0.96 1.11 1.06 0.96 0.89 0.86 0.82 0.74 0.68 0.54 0.35 0.28 0.29 0.32 0.31 0.28 0.27 0.28 0.28 0.32 0.39 0.43", "r²SCAN, half a hole": "0.00 0.00 0.00 0.00 0.00 0.01 0.03 0.06 0.13 0.25 0.45 0.68 0.75 0.57 0.45 0.46 0.51 0.53 0.58 0.76 0.94 0.94 0.93 1.07 1.21 1.20 1.19 1.11 0.78 0.51 0.44 0.44 0.41 0.37 0.35 0.34 0.33 0.35 0.41 0.45 0.49", "LAK, whole hole": "0.00 0.00 0.00 0.00 0.00 0.00 0.01 0.04 0.11 0.24 0.44 0.60 0.59 0.53 0.48 0.56 0.81 0.94 0.89 0.91 1.06 1.03 0.91 0.84 0.81 0.79 0.70 0.66 0.57 0.40 0.29 0.28 0.31 0.31 0.29 0.28 0.28 0.28 0.31 0.38 0.41"}, "peaks_in_eV_(and_Mb)": {"r²SCAN, whole hole": "533.6 (0.64), 538.1 (1.12), 544.1 (0.32)", "r²SCAN, half a hole": "533.8 (0.76), 538.2 (0.96), 540.1 (1.22)", "LAK, whole hole": "533.7 (0.61), 536.5 (0.94), 538.2 (1.07), 544.2 (0.31)"}, "edge_eV": {"r²SCAN, whole hole": 532.5, "r²SCAN, half a hole": 532.49, "LAK, whole hole": 532.54}, "mean_energy_eV": {"r²SCAN, whole hole": 539.12, "r²SCAN, half a hole": 539.65, "LAK, whole hole": 539.12}}, "change_from_the_perfect_film_eV": {"edge": {"r²SCAN, whole hole": 0.89, "r²SCAN, half a hole": 1.05, "LAK, whole hole": 1.01}, "mean energy": {"r²SCAN, whole hole": 0.75, "r²SCAN, half a hole": 1.08, "LAK, whole hole": 0.75}}, "run_times": ["r²SCAN ground state, with core levels and field gradients, in VASP, 2 runs (162 to 163 atoms): 623 to 1,003 s each on 16 vCPUs (Intel Xeon).", "r²SCAN single point with a core hole, and its absorption at that density, in VASP, 2 runs (162 to 163 atoms): 1,406 to 1,949 s each on 16 vCPUs (AMD EPYC).", "r²SCAN single point with half a core hole, and its absorption at that density, in VASP, 2 runs (162 to 163 atoms): 1,649 to 1,884 s each on 16 vCPUs (AMD EPYC, Intel Xeon).", "LAK single point with a core hole, and its absorption at that density, in VASP, 2 runs (162 to 163 atoms): 1,708 to 1,781 s each on 16 vCPUs (Intel Xeon).", "LAK ground state, with core levels and field gradients, in VASP, 2 runs (162 to 163 atoms): 705 to 744 s each on 16 vCPUs (AMD EPYC)."]}